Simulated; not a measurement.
{"formula": "GaAlAsP", "space_group": "R3m", "property": "Pockels effect", "method": {"name": "r²SCAN perturbation theory for χ⁽²⁾, the Raman tensors, the Born charges and the vibrations at Γ, in a clamped cell at 0 K and at low optical frequency", "program": "The DFT code, with our own scripts for combining those by Veithen, Gonze and Ghosez's formula", "known_error": "In our tests on ten bulk crystals with gaps over 1.5 eV in r²SCAN, a main entry was typically 16% from the measured one and 0.6 to 1.3 times it, but three or four times off against films of AlN and GaN, and other entries were rougher."}, "notes": ["r is in Voigt's notation, with x along a and z along c. Symmetry gives the entries that aren't listed, and all change sign in the inverted crystal.", "Each largest value is over all polarisations of the light and directions of the field. The field's sense, which isn't given, is the one that makes r positive, and its parts' signs follow that.", "A field E changes the refractive index n by −n³rE/2.", "The remaining notes are on the crystal's structure and ground state.", "The gap in r²SCAN is typically 20 to 30% too narrow, by our tests."], "structure": {"cell": {"a": 3.937, "c": 19.294}, "sites": [["Ga", "3a", 0, 0, 0], ["Al", "3a", 0, 0, 0.4957], ["As", "3a", 0, 0, 0.8729], ["P", "3a", 0, 0, 0.3728]], "relaxed_in": "r²SCAN", "starting_structure": "a calculated one from the Alexandria database"}, "values": {"largest_r_pm_per_V": 1.86, "largest_n3r_pm_per_V": 49.8, "largest_n3r_over_the_permittivity_along_the_field_pm_per_V": 4.51, "of_the_largest_r": {"light_polarised": "at θ = 70° from z and φ = −30° from x", "field": "at θ = 65° from z and φ = −30° from x", "electrons_part_pm_per_V": 2.58, "ions_part_pm_per_V": -0.72, "clamped_permittivity_along_the_field": 11.1, "vibrations_that_give_most": [{"frequency_cm-1": 374, "part_pm_per_V": -0.35, "kinetic_energy": "72% on Al and 24% on As"}, {"frequency_cm-1": 333, "part_pm_per_V": -0.33, "kinetic_energy": "69% on P and 27% on Ga"}, {"frequency_cm-1": 427, "part_pm_per_V": -0.11, "kinetic_energy": "58% on Al and 41% on P"}]}, "r_pm_per_V": {"r22": -1.22, "r33": 1.08, "r13": -1.04, "r51": -0.95}, "electrons_parts_pm_per_V": {"r22": -1.75, "r33": 1.76, "r13": -1.33, "r51": -1.32}, "ions_parts_pm_per_V": {"r22": 0.54, "r33": -0.68, "r13": 0.28, "r51": 0.37}, "refractive_indices_for_light_polarised": {"across c": 2.99, "along c": 3.001}}, "ground_state": {"method": "r²SCAN", "program": "dft", "energy_above_hull_meV_per_atom": 32, "magnetic_order": "none"}, "notes_on_the_results": {"notes": ["The electrons' response keeps r²SCAN's own gap, which is about 1.7 eV on its k-mesh, though a mesh can miss the band edges. The cell is clamped, as above its acoustic resonances, so the part that a piezoelectric strain adds is left out.", "The product n³r is largest for about the same light and field as r.", "The ratio of n³r to the clamped permittivity along the field is largest for about the same light and field as r."]}, "run_times": {"this_property": ["r²SCAN DFPT Raman tensors and χ⁽²⁾ with their ground state (4 atoms, 6×6×6 k-mesh, 15×15×15 k-mesh for the density and further k-points of its own for the field's response): 2.5 min on 16 vCPUs (AMD EPYC).", "r²SCAN DFPT Γ-point phonons, permittivity and Born charges with their ground state (4 atoms, 196 k-points, 784-point k-mesh for the density and further k-points of its own for the field's response): 2.4 min on 4 vCPUs (Intel Xeon).", "Together these used 50 vCPU-minutes."]}}